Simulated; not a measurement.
{"formula": "RhF4", "space_group": "Cmmm", "property": "band gap", "method": {"name": "HSE06, without phonons or spin–orbit coupling", "program": "dft", "known_error": "In our one test on a magnet of a 4d or 5d metal HSE06's gap was about 2 eV wider than the measured one, and in 44 magnetic insulators of 3d metals it missed by 0.7 eV on average."}, "notes": ["Whether the gap is direct is judged in the zone of the magnetic cell, which is twice as large as the crystal's primitive cell and folds its bands.", "An atomic sphere holds only a third to three quarters of a 4d or 5d ion's spin.", "The remaining notes are on the crystal's structure and ground state.", "r²SCAN+rVV10 can choose the wrong magnetic order, or give one to a crystal that really has none."], "caution": "The crystal's structure or ground state is in some doubt; see the notes after the results.", "values": {"band_gap_eV": 1.98, "gap_type": "indirect", "least_direct_gap_eV": 2.07, "sizes_of_the_largest_moments_within_atomic_spheres_μB": {"Rh": 0.53, "F": 0.15}}, "structure": {"cell": {"a": 5.705, "b": 7.029, "c": 3.063}, "sites": [["Rh", "2a", 0, 0, 0], ["F", "4h", 0.2175, 0, 0.5], ["F", "4i", 0, 0.2644, 0]], "relaxed_in": "r²SCAN+rVV10", "starting_structure": "a calculated one from the Open Quantum Materials Database"}, "ground_state": {"method": "r²SCAN+rVV10", "program": "dft", "energy_above_hull_meV_per_atom": 63, "band_gap_eV": 0.21, "magnetic_order": "antiferromagnetic"}, "notes_on_the_results": {"notes": ["The remaining notes are on the crystal's structure and ground state.", "The crystal lies 63 meV per atom above another structure of this formula, one built by analogy with a form of IrF₄, in space group Fdd2.", "The ground state leaves out spin–orbit coupling, which is strong on Rh, and can change or remove the moments, and with them the order and any gap."]}, "run_times": {"this_property": ["HSE06 single point with band energies, 2 runs (10 atoms, 64 k-points, spin-polarised): 7 s (bands at 1 k-point) and 12 s (bands at 4 k-points) on 16 vCPUs (AMD EPYC)."]}}